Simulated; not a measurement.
{"formula": "Y7In3N2", "space_group": "Cmmm", "property": "surface energy and work function", "of": {"face": "(1 1 0)", "terminations": ["half a plane of In, with Y at 0.44 Å beneath it as cut", "half a plane of In, with Y at 0.51 Å and YN at 0.99 Å beneath it as cut"]}, "method": {"name": "r²SCAN on a slab", "program": "dft", "known_error": "In our r²SCAN tests, work functions were 0.2 eV too low on average and up to 0.7 (37 faces of 16 crystals), and five elements' mean surface energies within 21% of measurement; compounds' are untested."}, "notes": ["The surface stress is rough: in our test on one face of a metal, it went from 0.8 to 1.9 N/m with the mesh and the thickness.", "The cut leaves half of one plane on each side, and a face that ends in a whole plane can have very different values.", "The cut breaks 20.5 Y–In (3.25 to 3.52 Å), 15.3 Y–Y (3.38 to 3.47 Å), 3.4 Y–N (2.42 Å) and 1.7 In–In (3.67 Å) bonds per nm², for the two new faces together.", "The slab's two sides differ, so its energy and stress are their means, and any pair of numbers is in the order of the terminations.", "The slab is bare and stoichiometric. A learned potential (PET-OMat) chose its cut and starting positions, from which r²SCAN relaxed it, with its middle held. A reconstruction may have been missed, and no other thickness was tried."], "structure": {"cell": {"a": 4.84, "b": 24.372, "c": 4.721}, "sites": [["Y", "2a", 0, 0, 0], ["Y", "4i", 0, 0.1992, 0], ["Y", "4i", 0, 0.398, 0], ["Y", "4j", 0, 0.0969, 0.5], ["In", "2c", 0.5, 0, 0.5], ["In", "4j", 0, 0.3065, 0.5], ["N", "4i", 0, 0.099, 0]], "relaxed_in": "r²SCAN", "starting_structure": "a calculated one from the Alexandria database", "slab": {"atoms": 72, "thickness_A": 14.2, "surface_cell": {"a": 9.44, "b": 12.42, "gamma": 90.0}}}, "values": {"mean_surface_energy_J_per_m2": 1.2, "work_function_eV": [3.35, 3.21], "mean_tensile_surface_stress_averaged_over_directions_N_per_m": 1.5, "outer_atoms_move_out_from_slab_middle_A": [{"In": -0.31}, {"In": -0.41}]}, "ground_state": {"method": "r²SCAN", "program": "dft", "energy_above_hull_meV_per_atom": 39, "magnetic_order": "none"}, "notes_on_the_results": {"notes": ["Another cut of this face gives 1.27 J/m², as the mean of its two sides.", "Another cut of this face gives 1.25 J/m²."]}, "run_times": {"this_property": ["The learned potential PET-OMat, first guess at the structure, which DFT may not use (12 atoms): 8 s on 4 vCPUs (Intel Xeon).", "The learned potential PET-OMat, screening and relaxations of candidate slabs, 3 runs (at most 112 atoms): from 36 s (1 face) to 3.8 min (15 faces) on 16 vCPUs (AMD EPYC), summing to 5.5 min.", "r²SCAN relaxation in a fixed cell, 5 runs (cell with vacuum): from 9 s (12 atoms, 64 k-points, 4 steps) to 6.0 min (72 atoms, 12 k-points, 6 steps) on 16 vCPUs, summing to 13 min.", "r²SCAN single point (12 atoms, 144 k-points, cell with vacuum): 36 s on 4 vCPUs (Intel Xeon Platinum 8488C).", "r²SCAN single point, 9 runs: from 41 s (12 atoms, 864 k-points) to 3.5 min (72 atoms, 36 k-points, cell with vacuum) on 16 vCPUs, summing to 15 min.", "Together these used 9.1 vCPU-hours.", "These runs were for 5 cuts of its faces together."]}}